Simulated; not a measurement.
{"formula": "HfNi3Ga2", "space_group": "P6_3/mmc", "property": "optical response and colour of a metal", "method": {"name": "r²SCAN", "program": "dft", "known_error": "In our tests on 21 metals, its reflectance near 633 nm missed the measured one by 4 percentage points in the median, but by 19 to 28 in copper, TiN and AuAl₂, and in an earlier test by 38 in VN."}, "notes": ["The spectrum is that of independent particles, without local fields or spin–orbit coupling. The free electrons' damping isn't calculated, but taken as 0.1 eV. The transitions between bands are smeared by 0.1 eV, and their lifetimes, which would smooth peaks and dips, are left out.", "A reflectance is a flat surface's at normal incidence, and the colour is that of its mirror reflection in daylight. They and ε are means over polarisations. The film is free-standing and has that mean ε, and the sunlight is AM1.5G. The sphere is far smaller than the wavelength, and a value for a range is a mean over photon energy.", "The lowest plasmon is taken as the first energy at which ε₁ rises through zero with an ε₂ under 2, or under 5 if that zero is sharp. The strongest peak of energy loss can lie far higher. Over 8 eV ε₁ often grazes zero, so the plasmon can be many eV wide, and another zero could have counted. Its energy hasn't been tested against measurement."], "structure": {"cell": {"a": 4.036, "c": 11.372}, "sites": [["Hf", "2b", 0, 0, 0.25], ["Ni", "2a", 0, 0, 0], ["Ni", "4f", "1/3", "2/3", 0.1345], ["Ga", "4f", "1/3", "2/3", 0.5827]], "relaxed_in": "r²SCAN", "starting_structure": "a guess, made by putting other elements into another crystal's structure, and relaxing or resizing it with learned potentials"}, "values": {"unscreened_plasma_energy_of_free_electrons_eV": 4.05, "least_unscreened_plasma_energy_over_polarisations_eV": 2.86, "polarisation_of_plasmon_and_onset": "across c", "lowest_plasmon_eV": 14.99, "interband_onset_eV": null, "reflectance_percent": {"450 nm": 45, "550 nm": 49, "633 nm": 50, "650 nm": 50}, "permittivity_at_633_nm": {"ε1": 2.8, "ε2": 19}, "interband_ε2": {"0.5 eV": 83, "0.75 eV": 37, "1 eV": 26, "1.25 eV": 17, "1.5 eV": 13, "2 eV": 18, "3 eV": 12, "5 eV": 8.1}, "colour_CIELAB": {"L*": 75, "a*": 0, "b*": 4, "C*": 4}, "sunlight_absorbed_by_an_opaque_piece_percent": 44, "daylight_through_a_10_nm_film_percent": 27, "width_of_hyperbolic_range_eV": 0.0, "absorption_of_a_small_sphere_in_water_um2_per_um3": {"400 to 700 nm": 16, "700 to 1350 nm": 7.4}, "mean_interband_ε2_from_800_to_2500_nm": 30}, "ground_state": {"method": "r²SCAN", "program": "dft", "energy_above_hull_meV_per_atom": 9, "magnetic_order": "none"}, "notes_on_the_results": {"notes": ["The free electrons' plasma energy is 4.05 eV (4.5 across c and 2.9 along c). The plasmon is given for light polarised across c, where the crystal conducts best. That polarisation's ε₁ first rises through zero at 1.50 eV, but with an ε₂ of 12 that is too damped to count as a plasmon. The lowest zero that is sharp, or has little loss, is the plasmon at 14.99 eV.", "Up to 8 eV, the mean ε₂ of the transitions between bands has a local peak of 18 at 2.0 eV. For light polarised across c, the ε₂ of the transitions between bands is already over 1 at 0.3 eV, the lowest energy that is looked at, so no onset is given. A clear window, in which it stays under 1 just above the plasmon, is looked for only where the plasmon lies under 5 eV.", "Between 0.5 and 5 eV, a small sphere of it in water absorbs with its most prominent peak at 1.45 eV, where its cross-section for each volume is 12 μm² per μm³ and ε is −2.4 + 12i for the polarisation that absorbs most. By 5 eV that cross-section has risen further, to 58. The sphere's plasmon needs ε₁ near −3.5 and a small ε₂.", "From 2.54 eV to 3.46 eV, ε₁ is negative for one polarisation and positive for another, and that is the widest of several such stretches. But to count as hyperbolic it has to be larger in size than ε₂ in both, and no such range is 0.05 eV wide. Within that stretch it comes nearest at 2.84 eV, where ε is 4.5 + 12i across c and −3.6 + 14i along c."]}, "run_times": {"this_property": ["r²SCAN single point with independent-particle optics (12 atoms, 484 k-points, 199 bands, k·p interpolation between the k-points): 2.2 min on 4 vCPUs (AMD EPYC)."]}}